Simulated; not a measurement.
{"formula": "Hf2RuPdBi2", "space_group": "I-42d", "property": "point defect", "of": {"defect": "C on Bi's site"}, "method": {"name": "HSE06 supercell at one k-point, with the atoms held where r²SCAN left them after a search in PBEsol, and corrected for its size", "program": "VASP 6.6.1, with our DFT code for the band gap and the permittivities, our DFT code for the step to the valence-band top, and pydefect 0.10.1 for the correction", "known_error": "Only two deep acceptors' levels were checked, which were 0.06 and 0.13 eV deeper than measured. Any check of this hybrid's levels against measurement, here or in the notes, used r²SCAN's step from the supercell's highest filled level to the valence-band top. None was repeated with the hybrid's own step, which is used here. That step is calculated in our DFT code, and is taken to be the same in VASP."}, "notes": ["Charges from +3 to −1 were calculated, in a supercell of 60 atoms whose images lie 12.0 Å apart. There, at one mean-value k-point, away from Γ, VASP relaxed 14 defect structures with PBEsol, and then, with r²SCAN, the best at each charge that the defect held. A relaxation stops, often at its first step in the second functional, once it is predicted to gain under 4 meV more in the first or 8 meV in the second, and that gain is counted. One that runs out of steps may have up to 50 meV left. The size correction (after Kumagai and Oba) uses a static permittivity of 25 to 26 by axis, from our DFT code's perturbation theory with r²SCAN. That functional gives this crystal a direct gap of only 0.34 eV, so the permittivity is a rough one, from a coarse k-mesh that avoids the points of high symmetry.", "Only the nearest neighbours are listed, so longer bonds may be left out.", "The remaining notes are on the crystal's structure and ground state.", "Without spin–orbit coupling, the gap in r²SCAN of a compound of Pb, Bi or Po can be far wider than the real one, as it is in PbTe and Bi₂Te₃."], "caution": "Some of these results are doubtful; see the notes after them.", "values": {"host_band_gap_eV": 0.55, "stable_charges": [2, 1, 0], "further_charges_may_be_stable": true, "transition_levels": [{"charges": "+2/+1", "above_valence_band_eV": 0.18, "below_conduction_band_eV": 0.37}, {"charges": "+1/0", "above_valence_band_eV": null, "below_conduction_band_eV": null}]}, "structure": {"cell": {"a": 6.424, "c": 12.797}, "sites": [["Hf", "8d", 0.2403, 0.25, 0.125], ["Ru", "4a", 0, 0, 0], ["Pd", "4b", 0, 0, 0.5], ["Bi", "8d", 0.7517, 0.25, 0.125]], "relaxed_in": "r²SCAN", "starting_structure": "a calculated one from the Open Quantum Materials Database"}, "ground_state": {"method": "r²SCAN", "program": "our DFT code", "energy_above_hull_meV_per_atom": 31, "magnetic_order": "none"}, "notes_on_the_results": {"notes": ["VASP then ran HSE06 on five of the defect's structures and on the perfect cell, with the atoms held. Those are the states that were stable in r²SCAN or might become so, and the hybrid hasn't tested any other charge. The valence-band top is the perfect cell's highest level, moved by HSE06's own step from its k-point to the true top, and the gap of 0.6 eV is HSE06's by our DFT code. These values leave out spin–orbit coupling, which widens the ground state's gap by 0.03 eV. The step from the perfect cell's highest filled level to the valence-band top is 0.50 eV, by two HSE06 runs in our DFT code on r²SCAN's structures: the perfect supercell at its one k-point, and the crystal's own cell on a k-mesh. Having only one k-point shifts that level, usually downwards through the exact exchange, and counting the step from it cancels that error.", "A carrier that is widely spread in r²SCAN isn't shown to be localised in the hybrid. In so small a cell its exchange with itself and the size correction then make its level too deep, so that isn't settled.", "A charge of −1 isn't counted, since its last carriers may belong to the host, and stay near the defect only in so small a cell. But it may be a real state of the defect.", "As the Fermi level rises through the gap, the defect's charge seems to go from +2 to +1, then 0, then −1. (+2/+1) lies 0.18 eV above the valence-band top and 0.37 eV below the conduction-band bottom. (+1/0) isn't settled, and came out 0.37 eV above the valence-band top and 0.18 eV below the conduction-band bottom. (0/−1) isn't settled, and came out 0.51 eV above the valence-band top and 0.04 eV below the conduction-band bottom.", "Counting from the valence-band top, the study from r²SCAN's energies, in the same gap, has (+2/+1) at 0.17 eV; (+1/0) at 0.45 eV.", "At a charge of −1, it has 2 Ru at 1.97 Å and 5 Hf at 2.35 to 3.21 Å, where Bi had 2 Ru at 2.77 Å, 2 Pd at 2.78 Å and 6 Hf at 3.14 to 3.29 Å (of which 1 Hf is now 4.06 Å away and 2 Pd are now 3.48 Å away), and lies 0.9 Å off the site. At a charge of 0, with one unpaired electron, it has 2 Ru at 1.95 Å and 5 Hf at 2.33 to 3.24 Å, where Bi had 2 Ru at 2.77 Å, 2 Pd at 2.78 Å and 6 Hf at 3.14 to 3.29 Å (of which 1 Hf is now 4.19 Å away and 2 Pd are now 3.49 Å away), and lies 1.0 Å off the site. At a charge of +1, it has 2 Ru at 1.93 Å and 5 Hf at 2.32 to 3.28 Å, where Bi had 2 Ru at 2.77 Å, 2 Pd at 2.78 Å and 6 Hf at 3.14 to 3.29 Å (of which 1 Hf is now 4.30 Å away and 2 Pd are now 3.49 Å away), and lies 1.0 Å off the site. At a charge of +2, with one unpaired electron and 52% of the atoms' spin on four Hf and one Pd, it has 2 Ru at 1.93 Å and 5 Hf at 2.33 to 3.32 Å, where Bi had 2 Ru at 2.77 Å, 2 Pd at 2.78 Å and 6 Hf at 3.14 to 3.29 Å (of which 1 Hf is now 4.28 Å away and 2 Pd are now 3.45 to 3.48 Å away), and lies 0.9 Å off the site.", "This method has missed carriers that trap themselves on low-spin Co in its oxides, so it may miss one on Pd and Ru here, and a level near a band edge may in truth be deeper. That near the valence-band top, and at so high a charge, (+2/+1) may not lie in the gap at all, given the error of the correction for the cell's size.", "In r²SCAN another spin lay about as low at a charge of +1. The hybrid wasn't run with that spin, so such a charge may be more stable than it seems here."]}, "run_times": {"this_property": ["Our DFT code, r²SCAN single point (12 atoms, 32 k-points): 10 s on 4 vCPUs (AMD EPYC).", "Our DFT code, HSE06 single point with band energies (12 atoms, 75 k-points, bands at 2 k-points): 2.3 min on 16 vCPUs (AMD EPYC).", "Our DFT code, r²SCAN single point with band energies (12 atoms, 75 k-points, bands at 4 k-points): 17 s on 4 vCPUs (AMD EPYC).", "Our DFT code, r²SCAN DFPT permittivity and Born charges with their ground state (12 atoms, 32 k-points): 19 min on 4 vCPUs (AMD EPYC).", "Our DFT code, r²SCAN DFPT Γ-point phonons with their ground state (12 atoms, 32 k-points): 15 min on 16 vCPUs (AMD EPYC).", "pydefect, finite-size charge corrections, 21 runs: 2 to 3 s each on 4 vCPUs (AMD EPYC), summing to 48 s.", "Our DFT code, HSE06 single point of the perfect supercell for the step to the valence-band top (60 atoms, 1 k-point): 92 s on 16 vCPUs (Intel Xeon).", "Our DFT code, HSE06 single point with band edges for the step to the valence-band top (12 atoms, 100 k-points): 36 s on 16 vCPUs (Intel Xeon).", "Its runs, timed or not, include those on the perfect crystal, and the semilocal search for the defect's structures."]}}